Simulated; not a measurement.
{"series": "A metal's adatom takes a ligand from the terrace and desorbs (the metal and its face: Ti on Ti(0001); the element that it takes: F; the atoms of that element that it already has: 2; its other ligands, which are O atoms: 0)", "what_changes": "the atoms of that element on the cell's terrace", "about": "These values are gathered from the members' own records, and the series may have further members that aren't given here. A pair of members is compared in the methods that have both. The methods disagree on it if two put it in opposite orders, each by more than any stated margin, and it's otherwise too close to tell if one is within that margin. Signs are counted likewise. A percentage is null where the mean size is within the margin. Agreement between methods doesn't show that they're right.", "quantities": [{"quantity": "the barrier to the ligand's uptake, from the lowest earlier minimum, in eV", "methods_and_checks": ["Plane-wave PAW DFT on slabs in the DFT code, with no zero-point terms. A learned potential proposed the structures, r²SCAN+rVV10 converged them, and any other method is a single point on those. This sort of step hasn't been checked against measurements. In a related check of 14 measured bonds of H, O, Cl and I atoms to metals, r²SCAN+rVV10 overbound by a mean 12% (28% in the four with a halogen), where RPBE erred by 5%. The methods' agreement is therefore also counted without them. Each member's path starts from just one arrangement. So a difference of several tenths of an eV, or as much as a barrier itself, may only reflect the side from which the ligand comes, or a missed path."], "members": [{"member": "1", "note": "Its own record lists a doubt.", "r²SCAN+rVV10": 0.63, "rev-vdW-DF2": 0.67, "RPBE": 0.61}, {"member": "4", "note": "Its own record lists a doubt. It counts from a form of the surface 0.14 eV below the prepared one. The barrier's saddle is that of the approach across the terrace, with the new bond's atoms still 4.2 Å apart. The barrier counts from before a move of 4.4 Å to the path's start, whose own saddle wasn't located. ", "r²SCAN+rVV10": 0.78, "rev-vdW-DF2": 0.74}, {"member": "9", "note": "Its own record lists a doubt. The barrier counts from before a move of 2.1 Å to the path's start, whose own saddle wasn't located. ", "r²SCAN+rVV10": 0.94, "rev-vdW-DF2": 0.84, "RPBE": 0.74}]}, {"quantity": "the reaction energy of the ligand's uptake, to the lowest adsorbed product found, in eV", "methods_and_checks": ["Plane-wave PAW DFT on slabs in the DFT code, with no zero-point terms. A learned potential proposed the structures, r²SCAN+rVV10 converged them, and any other method is a single point on those. This sort of step hasn't been checked against measurements. In a related check of 14 measured bonds of H, O, Cl and I atoms to metals, r²SCAN+rVV10 overbound by a mean 12% (28% in the four with a halogen), where RPBE erred by 5%. The methods' agreement is therefore also counted without them."], "members": [{"member": "1", "note": "Its own record lists a doubt.", "r²SCAN+rVV10": 0.53, "rev-vdW-DF2": 0.55, "RPBE": 0.53}, {"member": "4", "note": "Its own record lists a doubt. It counts from a form of the surface 0.14 eV below the prepared one.", "r²SCAN+rVV10": 0.66, "rev-vdW-DF2": 0.52, "RPBE": 0.46}, {"member": "9", "note": "Its own record lists a doubt.", "r²SCAN+rVV10": 0.58, "rev-vdW-DF2": 0.45, "RPBE": 0.39}], "agreement": {"margin": 0.03, "rev-vdW-DF2 against r²SCAN+rVV10": {"on_each_member's_sign": {"agree": 3, "disagree": 0}, "on_each_pair's_order": {"agree": 1, "disagree": 1, "too_close_to_tell": 1}, "mean_difference": -0.0833, "mean_absolute_difference_as_percent_of_the_mean_size": 16.4, "mean_absolute_difference_in_changes_between_members_as_percent_of_their_mean_size": 123.1}, "RPBE against r²SCAN+rVV10": {"on_each_member's_sign": {"agree": 3, "disagree": 0}, "on_each_pair's_order": {"agree": 1, "disagree": 2}, "mean_difference": -0.13, "mean_absolute_difference_as_percent_of_the_mean_size": 22.0, "mean_absolute_difference_in_changes_between_members_as_percent_of_their_mean_size": 153.8}}}, {"quantity": "the desorption energy of the lowest adsorbed product found, in eV", "methods_and_checks": ["Plane-wave PAW DFT on slabs in the DFT code, with no zero-point terms. A learned potential proposed the structures, r²SCAN+rVV10 converged them, and any other method is a single point on those. This sort of step hasn't been checked against measurements. In a related check of 14 measured bonds of H, O, Cl and I atoms to metals, r²SCAN+rVV10 overbound by a mean 12% (28% in the four with a halogen), where RPBE erred by 5%. The methods' agreement is therefore also counted without them."], "members": [{"member": "1", "note": "Its own record lists a doubt.", "r²SCAN+rVV10": 3.68, "rev-vdW-DF2": 3.77, "RPBE": 2.39}, {"member": "4", "note": "Its own record lists a doubt.", "r²SCAN+rVV10": 3.69, "rev-vdW-DF2": 3.85, "RPBE": 2.55}, {"member": "9", "note": "Its own record lists a doubt.", "r²SCAN+rVV10": 3.76, "rev-vdW-DF2": 3.29, "RPBE": 1.93}], "agreement": {"margin": 0.03, "all methods but RPBE": {"on_each_member's_sign": {"agree": 3, "disagree": 0}, "on_each_pair's_order": {"agree": 0, "disagree": 2, "too_close_to_tell": 1}}, "all methods": {"on_each_member's_sign": {"agree": 3, "disagree": 0}, "on_each_pair's_order": {"agree": 0, "disagree": 2, "too_close_to_tell": 1}}, "rev-vdW-DF2 against r²SCAN+rVV10": {"on_each_member's_sign": {"agree": 3, "disagree": 0}, "on_each_pair's_order": {"agree": 0, "disagree": 2, "too_close_to_tell": 1}, "mean_difference": -0.0733, "mean_absolute_difference_as_percent_of_the_mean_size": 6.5, "mean_absolute_difference_in_changes_between_members_as_percent_of_their_mean_size": 787.5}, "RPBE against r²SCAN+rVV10": {"on_each_member's_sign": {"agree": 3, "disagree": 0}, "on_each_pair's_order": {"agree": 0, "disagree": 2, "too_close_to_tell": 1}, "mean_difference": -1.42, "mean_absolute_difference_as_percent_of_the_mean_size": 38.3, "mean_absolute_difference_in_changes_between_members_as_percent_of_their_mean_size": 862.5}}}, {"quantity": "the reaction energy, to the product in the gas, in eV", "methods_and_checks": ["Plane-wave PAW DFT on slabs in the DFT code, with no zero-point terms. A learned potential proposed the structures, r²SCAN+rVV10 converged them, and any other method is a single point on those. This sort of step hasn't been checked against measurements. In a related check of 14 measured bonds of H, O, Cl and I atoms to metals, r²SCAN+rVV10 overbound by a mean 12% (28% in the four with a halogen), where RPBE erred by 5%. The methods' agreement is therefore also counted without them."], "members": [{"member": "1", "note": "Its own record lists a doubt.", "r²SCAN+rVV10": 4.21, "rev-vdW-DF2": 4.32, "RPBE": 2.92}, {"member": "4", "note": "Its own record lists a doubt. It counts from a form of the surface 0.14 eV below the prepared one.", "r²SCAN+rVV10": 4.35, "rev-vdW-DF2": 4.37, "RPBE": 3.01}, {"member": "9", "note": "Its own record lists a doubt.", "r²SCAN+rVV10": 4.33, "rev-vdW-DF2": 3.75, "RPBE": 2.32}], "agreement": {"margin": 0.03, "all methods but RPBE": {"on_each_member's_sign": {"agree": 3, "disagree": 0}, "on_each_pair's_order": {"agree": 1, "disagree": 1, "too_close_to_tell": 1}}, "all methods": {"on_each_member's_sign": {"agree": 3, "disagree": 0}, "on_each_pair's_order": {"agree": 1, "disagree": 1, "too_close_to_tell": 1}}, "rev-vdW-DF2 against r²SCAN+rVV10": {"on_each_member's_sign": {"agree": 3, "disagree": 0}, "on_each_pair's_order": {"agree": 1, "disagree": 1, "too_close_to_tell": 1}, "mean_difference": -0.15, "mean_absolute_difference_as_percent_of_the_mean_size": 5.5, "mean_absolute_difference_in_changes_between_members_as_percent_of_their_mean_size": 492.9}, "RPBE against r²SCAN+rVV10": {"on_each_member's_sign": {"agree": 3, "disagree": 0}, "on_each_pair's_order": {"agree": 1, "disagree": 1, "too_close_to_tell": 1}, "mean_difference": -1.55, "mean_absolute_difference_as_percent_of_the_mean_size": 36.0, "mean_absolute_difference_in_changes_between_members_as_percent_of_their_mean_size": 514.3}}}]}